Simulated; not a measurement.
{"formula": "CaMgSiO4", "space_group": "Pnma", "property": "relaxed structure and ground state", "method": {"name": "MS2", "program": "VASP 6.6.1", "in_general": "The crystal is relaxed with density functional theory in VASP, a plane-wave PAW code, using MS2, a meta-GGA functional, with spin. DFT starts from a learned potential's guess (PET-MAD or PET-OMat) where that lies near the starting structure, and from the starting structure too where the guess goes far. A few collinear magnetic orders are tried wherever a moment survives, and the relaxation keeps the starting symmetry unless such an order lowers it. All this is at 0 K, for perfectly ordered crystals, without zero-point energy, spin–orbit coupling, a Hubbard U or long-range dispersion forces. VASP gives the energies, forces and stresses, and our own optimiser moves the atoms and the cell, with the stress corrected for the finite cutoff. In our tests, runs on one structure settled in states up to 0.17 eV per atom apart, and volumes were up to 8% too small."}, "structure": {"cell": {"a": 11.104, "b": 6.36, "c": 4.808}, "sites": [["Ca", "4c", 0.2237, 0.25, 0.4782], ["Mg", "4a", 0, 0, 0], ["Si", "4c", 0.4199, 0.25, 0.9109], ["O", "4c", 0.0522, 0.25, 0.7486], ["O", "4c", 0.4232, 0.25, 0.2476], ["O", "8d", 0.1466, 0.5445, 0.2722]], "relaxed_in": "MS2", "starting_structure": "a measured one from the Crystallography Open Database", "before_relaxation": {"space_group": "Pnma", "cell": {"a": 11.11, "b": 6.389, "c": 4.828}, "sites": [["Ca", "4c", 0.2232, 0.25, 0.4775], ["Mg", "4a", 0, 0, 0], ["Si", "4c", 0.4184, 0.25, 0.911], ["O", "4c", 0.051, 0.25, 0.746], ["O", "4c", 0.4223, 0.25, 0.2457], ["O", "8d", 0.1475, 0.5457, 0.2733]]}}, "values": {"volume_Å3_per_atom": 12.13, "density_g_per_cm3": 3.06, "formation_energy_eV_per_atom": -3.035, "band_gap_eV": 5.13, "least_direct_gap_eV": 5.13, "magnetic_order": "none"}, "measured": ["Measured at an unlisted temperature: a = 11.110 Å, b = 6.389 Å and c = 4.828 Å (Pilati et al., Acta Crystallographica B, 1995; COD 2101344). The relaxed volume is 0.9% smaller. In the measured cell, the relaxed fractional coordinates put every atom within 0.02 Å of its measured place."], "notes_on_the_results": {"notes": ["Relaxed CaMgSiO₄: space group Pnma, 28 atoms in the primitive cell, 12.13 Å³ per atom, 3.06 g/cm³", "Neighbours: Ca has 6 O at 2.29 to 2.48 Å [CaO₆ octahedron, angles 66 to 110°]. Mg has 6 O (2 at 2.08, 2 at 2.11 and 2 at 2.17 Å) [MgO₆ octahedron, angles 76 to 104°]. Si has 4 O (1 at 1.62, 2 at 1.64 and 1 at 1.66 Å) [SiO₄ tetrahedron, angles 102 to 116°]. O1 has 1 Si at 1.66 Å, 2 Mg at 2.08 Å and 1 Ca at 2.31 Å. O2 has 1 Si at 1.62 Å, 2 Mg at 2.17 Å and 1 Ca at 2.48 Å. O3 has 1 Si at 1.64 Å, 1 Mg at 2.11 Å and 2 Ca at 2.29 and 2.40 Å. The shortest Mg–Si distance is 2.69 Å, Ca–Si 3.01 Å, Mg–Mg 3.18 Å, Ca–Mg 3.46 Å and Si–Si 3.74 Å.", "Formation energy: −3.035 eV per atom, from fcc Ca (space group Fm-3m), hcp Mg (space group P6_3/mmc), Si (space group Fd-3m) and O₂ molecules.", "Magnetism: no moments survive from a start with parallel spins.", "Band gap (MS2): 5.13 eV, direct, at Γ."]}, "run_times": {"this_calculation": ["VASP, MS2 single point (28 atoms, 18 k-points, spin-polarised, light settings): 8.6 min on 4 vCPUs (Intel Xeon).", "VASP, MS2 single point (28 atoms, 60 k-points): 3.4 min on 16 vCPUs (AMD EPYC).", "The learned potential PET-OMat, finite-difference Hessian to precondition DFT's relaxation (28 atoms): 14 s on 4 vCPUs (AMD EPYC).", "VASP, MS2 relaxation (28 atoms, 18 k-points, 3 steps): 6.9 min on 16 vCPUs (AMD EPYC).", "VASP, MS2 single point with band energies (28 atoms, 24 k-points, bands at 78 k-points): 8.5 min on 16 vCPUs (AMD EPYC).", "Together these used 5.6 vCPU-hours."]}}